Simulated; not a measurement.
{"formula": "CsHg3Br7", "space_group": "C2/m", "property": "orbital make-up of the electronic states", "method": {"name": "r²SCAN+rVV10, with Löwdin's projections of the states", "program": "our DFT code", "known_error": "In our tests on 61 crystals, our DFT code and VASP agreed within 0.05 eV on a centre and 1 point on a share nine times in ten, but another choice of orbitals often changes a share by 10 to 60% of itself, and typically moves a centre by 0.1 eV, or by 0.3 for an early metal's d and 0.7 for a metal's p."}, "notes": ["Our DFT code projects the states on free atoms' orbitals, made orthogonal by Löwdin's method, and our own script averages over energy, so counts and shares are approximate.", "A shell's centre is the mean energy of the middle 80% of its filled states, over all its element's atoms, and its marks are the means around their 10% and 90% points. Its count includes its share of the bonds, so a formally empty shell has one too.", "Energies are from the valence-band top, and states are counted down to −17 eV. A shell may have gaps between its marks, so its centre is a mean and needn't be a level. Weight in a distant band can pull a mark far out, and the centre too.", "The shares of the highest filled and the lowest empty state are means over any states that are degenerate with them. Those within 0.3 eV can differ, since a flatter band nearby can outweigh that state.", "The empty d shell of Cs isn't projected on, so the other atoms' shares take in part of that weight.", "These states are calculated without spin–orbit coupling, which would split Br 4p, Cs 5p and Hg 5d.", "The remaining notes are on the crystal's structure and ground state.", "The gap of a halide in r²SCAN+rVV10 is typically 25 to 35% too narrow, by our tests."], "caution": "Some of these results are doubtful; see the notes after them.", "structure": {"cell": {"a": 9.258, "b": 11.237, "c": 6.863, "beta": 93.03}, "sites": [["Cs", "2a", 0, 0, 0], ["Hg", "2b", 0, 0.5, 0], ["Hg", "4h", 0, 0.2658, 0.5], ["Br", "2c", 0, 0, 0.5], ["Br", "4i", 0.3462, 0, 0.2839], ["Br", "8j", 0.1667, 0.2885, 0.2261]], "relaxed_in": "r²SCAN+rVV10", "starting_structure": "a calculated one from the Alexandria database"}, "values": {"filled_shells": {"Cs 5p": {"electrons_per_atom": 6.0, "centre_eV": -6.76, "lower_mark_eV": -6.8, "upper_mark_eV": -6.4}, "Hg 5d": {"electrons_per_atom": 9.9, "centre_eV": -5.82, "lower_mark_eV": -6.5, "upper_mark_eV": -4.9}, "Br 4p": {"electrons_per_atom": 5.5, "centre_eV": -1.58, "lower_mark_eV": -4.0, "upper_mark_eV": -0.3}}, "shares_within_0.3_eV_of_the_valence_band_top_percent": {"Br 4p": 93, "Hg 5d": 4, "the rest": 3}, "shares_within_0.3_eV_of_the_conduction_band_bottom_percent": {"Br 4p": 37, "Hg 5d": 4, "the rest": 60}, "shares_of_the_highest_filled_state_percent": {"Br 4p": 92, "Hg 5d": 4, "the rest": 4}, "shares_of_the_lowest_empty_state_percent": {"Br 4p": 34, "Hg 5d": 5, "the rest": 61}}, "ground_state": {"method": "r²SCAN+rVV10", "program": "our DFT code", "energy_above_hull_meV_per_atom": 23, "magnetic_order": "none"}, "notes_on_the_results": {"notes": ["The highest energy at which Cs 5p holds most of the states is −6.61 eV, with no empty range between that and the next filled states.", "The rest of the states lies in shells that aren't named, such as most elements' outer s, or in no orbital, as between the atoms. At the conduction-band bottom it is so large that the named shells are a poor description. Most metals' empty p shells aren't projected on, so their neighbours' counts and shares take in part of that weight.", "The remaining notes are on the crystal's structure and ground state.", "The crystal's relaxation moved far from the starting structure.", "The crystal's strongest bonds, judged by their lengths, formed layers before its relaxation, and now form a three-dimensional network."]}, "run_times": {"this_property": ["Our DFT code, r²SCAN+rVV10 single point with density of states (11 atoms, 4×4×4 k-mesh, 8×8×8 k-mesh for the density of states): 18 s on 16 vCPUs (AMD EPYC)."]}}